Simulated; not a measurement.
{"step": "AlH2* → AlH* + H*", "face": "Ni₂Al₃(10-11)", "about": "Part of a network of reactions for the thermal atomic layer deposition of Ni2Al3 on itself. The slab was cut from the crystal at rev-vdW-DF2's lattice (a = 4.023, c = 4.895 Å), and is 8.5 Å thick, with its lowest 56% of atoms held and Al outermost. In rev-vdW-DF2 it had the lowest surface energy of 27 endings of 9 low-index faces that aren't polar, each in its smallest cell, at chemical potentials midway between those of the film's equilibria with its two neighbouring solids. In rev-vdW-DF2's tests of this slab with Cl, CO and an adatom, a finer k-mesh than the energies' moved an energy of adsorption by up to 0.01 eV (0.9%), a wider cell (where the site was the same) by 0.01 eV (0.9%), and more held layers by 0.04 eV (2.9%), where the percentages are of those energies' mean size.", "method": "Plane-wave PAW DFT in our DFT code. rev-vdW-DF2 made the structures and vibrations, from starts that learned potentials proposed, and r²SCAN+rVV10, optB88-vdW and RPBE are single points on those structures. optB88-vdW is close kin to rev-vdW-DF2, so their agreement shows little, and RPBE has no dispersion, so it binds large fragments too weakly. A star marks what is adsorbed. Each fragment is alone in its cell on a clean face, where a film that grows is crowded and rough. Energies are electronic, with no zero-point energy unless they say so. The slab is Al60Ni30, with its lowest 50 atoms held, in a cell of 1.21 nm² by 25 Å, with a dipole correction. Its k-mesh is 2×2 shifted for structures and 3×3 for energies, which are extrapolated from a Gaussian smearing of 0.2 eV. Each energy had a search for lower electronic states. rev-vdW-DF2's also tested for a magnet, and the other methods have spin only where it found one. Wavenumbers are with the slab held still, so by the reduced mass the stretch of a bond to one of its atoms is too low, by up to about half where that atom is much the lighter. Reactants and products are each at their lowest found, and apart, from runs that aren't among those timed here. Atoms count as bonded within 1.22 times the sum of their covalent radii plus 0.1 Å, and hollows of different stacking aren't told apart.", "search": "The learned potential PET-MAD began 18 scans and 40 guesses with the bonds half made, and refined the lowest, which it also tried at 24 other places. Another learned potential climbed from 32 copies of the lowest tops. DFT tried 2 of the lowest paths, and a lower one may exist. Moves between sites and conformers are taken to be faster than the step. One calculator jumped between all these structures, which is the likely cause of any warning on its trajectory's energy.", "known_errors": ["Against 15 barriers of small molecules on Ru, Rh, Ir and NiAl, derived from measurements (three are those of functionals that match molecular beams, one of them RPBE), the mean absolute error was 0.41 eV (46% of the mean size) in rev-vdW-DF2, 0.50 (55%) in r²SCAN+rVV10, 0.35 (39%) in optB88-vdW and 0.16 (18%) in RPBE. On average rev-vdW-DF2 put the 7 from the gas 0.56 eV (77%) too low, the 5 splittings on the surface 0.29 eV (31%) too low and the 3 recombinations 0.28 eV (22%) too high. In rev-vdW-DF2, 29 differences between them of over 0.2 eV (0.87 on average) were 58% off, and 86% had the right sign. So rev-vdW-DF2 missed our pass mark (0.2 eV and 25%, with differences under 50% off and 85% right in sign). RPBE met it. Trends between faces are barely tested. No measured case had a halogen, a precursor or a large ligand, or was on Mo or a silicide.", "In all 26 whole reactions that were checked against tabulated enthalpies (of metal halides, carbonyls and RuO₄), all four methods put the way from the gaseous precursor to the film too far uphill, by a mean 1.6 to 1.9 eV a molecule (47% to 57% of the mean size). Their spread doesn't show this error, and how it's shared among the steps is unknown.", "A random 162 steps were searched again on PET-MAD alone, about three times as hard and from another seed. In rev-vdW-DF2 its top was over 0.1 eV lower (about 14% of a typical barrier) in 24, and that much higher in 11. Only 10 of the lower ones were converged saddles that lead to the products, and those were at most 0.5 eV lower.", "As a test of the program alone, VASP made r²SCAN+rVV10 single points on the same structures for 1099 steps of smaller fragments without spin. Its barriers differed from our DFT code's by a mean 0.004 eV (0.6% of their mean size), and by at most 0.03."], "outcome": "The top is a saddle that was converged on DFT's forces, with a negative curvature along its mode. DFT relaxations from its two sides gave the structures before and after it. Those could stop at 0.05 eV/Å, so either may be a shelf and no true minimum.", "top_above_the_reactants_eV": {"rev-vdW-DF2": 0.25, "r²SCAN+rVV10": 0.28, "optB88-vdW": 0.22, "RPBE": 0.14, "range": "0.14 eV, 63% of their mean size (0.06 eV without RPBE)"}, "reaction_energy_eV": {"rev-vdW-DF2": -0.17, "r²SCAN+rVV10": -0.2, "optB88-vdW": -0.22, "RPBE": -0.28, "range": "0.11 eV, 51% of their mean size (0.05 eV without RPBE)", "signs": "agree"}, "rates": {"about": "By transition-state theory, at kT/h over the highest in free energy of the top and the two sides, with no tunnelling, diffusion or count of equivalent paths. Where two fragments meet, a constant is per site, and is to be multiplied by both coverages. The adsorbate's atoms vibrate harmonically on a rigid slab, with imaginary modes and those under 50 cm⁻¹ raised to that, which understates the entropy of what is loosely bound.", "°C": [200, 300, 400], "forward": {"rev-vdW-DF2_zero_point_change_to_the_top_eV": -0.07, "rev-vdW-DF2_prefactor_over_the_top_at_300_°C_per_s": "1.3e+13", "log10_rate_constant_per_s": {"rev-vdW-DF2": [11.1, 11.5, 11.8], "r²SCAN+rVV10": [10.8, 11.3, 11.7], "optB88-vdW": [11.5, 11.8, 12.1], "RPBE": [12.3, 12.5, 12.7], "range": [1.5, 1.2, 1.0], "range_without_RPBE": [0.7, 0.5, 0.4]}}, "backward": {"rev-vdW-DF2_zero_point_change_to_the_top_eV": -0.03, "rev-vdW-DF2_prefactor_over_the_top_at_300_°C_per_s": "7.4e+12", "log10_rate_constant_per_s": {"rev-vdW-DF2": [8.7, 9.5, 10.0], "r²SCAN+rVV10": [8.1, 8.9, 9.6], "optB88-vdW": [8.5, 9.3, 9.9], "RPBE": [8.7, 9.5, 10.0], "range": [0.6, 0.6, 0.4], "range_without_RPBE": [0.6, 0.6, 0.4]}}}, "in_rev-vdW-DF2": {"apart": {"AlH2*": "Al to 4 Al; H to 1 Al (×2)", "AlH*": "Al to 4 Al", "H*": "H to 1 Al"}, "along_the_path": {"before": {"eV_against_the_top_on_the_structures_mesh": -0.22, "parting_Al1–H2_Å": 1.82, "bonded": "Al to 4 Al; H to 1 Al"}, "top": {"eV_against_the_top_on_the_structures_mesh": 0.0, "parting_Al1–H2_Å": 3.0, "bonded": "Al to 4 Al; H to 1 Al"}, "after": {"eV_against_the_top_on_the_structures_mesh": -0.2, "parting_Al1–H2_Å": 3.49, "bonded": "Al to 4 Al; H to 2 Al"}}, "at_the_top": {"bonds_to_the_slab_Å": {"Al1–Al(s)": [2.55, 2.65, 2.66, 2.74], "H2–Al(s)": [1.66]}, "own_bonds_Å": {"Al1–H3": 1.59}, "bader_charge_e": "not given, as its basins were doubtful", "work_function_eV": {"clean": 3.87, "with_it": 4.38}, "largest_move_of_a_slab_atom_Å": 0.45, "wavenumbers_cm-1": "263i 166 181 276 334 391 507 1535 1851", "structure_Å": "Al1 0.00 0.00 1.91; H2 1.13 2.77 1.68; H3 0.14 0.19 3.48; Al(s) -1.52 1.09 0.03; Al(s) 1.74 -0.86 0.08; Al(s) 1.12 1.90 0.27; Al(s) -0.93 -1.64 0.18"}}, "run_times": ["a search for a fragment's poses with the learned potential PET-MAD (93 atoms): 106 s on 16 vCPUs (Intel Xeon).", "a search for a step's saddles with the learned potential PET-MAD (93 atoms): 525 s on 16 vCPUs (Intel Xeon).", "rev-vdW-DF2 search for a saddle and its ends in our DFT code, with the learned potential PET-MAD choosing the steps (93 atoms): 343 s on 16 vCPUs (AMD EPYC).", "rev-vdW-DF2 relaxation of a slab in our DFT code (90 atoms): 31 s on 16 vCPUs (AMD EPYC).", "rev-vdW-DF2 single point on a slab in our DFT code, with a search for lower electronic states, 3 runs (90 to 93 atoms): 43 to 650 s each on 16 vCPUs (Intel Xeon).", "r²SCAN+rVV10 single point on a slab in our DFT code, with a search for lower electronic states, 2 runs (90 to 93 atoms): 135 to 243 s each on 16 vCPUs (AMD EPYC, Intel Xeon).", "optB88-vdW single point on a slab in our DFT code, with a search for lower electronic states, 2 runs (90 to 93 atoms): 32 to 79 s each on 16 vCPUs (AMD EPYC, Intel Xeon).", "RPBE single point on a slab in our DFT code, with a search for lower electronic states, 2 runs (90 to 93 atoms): 42 to 63 s each on 16 vCPUs (AMD EPYC, Intel Xeon).", "searches for saddles and their ends with a learned potential, and not DFT (93 atoms): 7 s on one shared H100.", "rev-vdW-DF2 force constants of an adsorbate by finite differences in our DFT code (93 atoms): 188 s on 16 vCPUs (AMD EPYC)."]}